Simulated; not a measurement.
{"formula": "Ag3VTe4", "space_group": "P-43m", "property": "large polarons", "method": {"name": "r²SCAN+rVV10, by Fröhlich's model and Feynman's solution of it, from the band masses, the Born charges and the vibrations at Γ, with the response to a field in r²SCAN", "program": "dft", "known_error": "In our tests on six simple semiconductors and halides, the electrons' coupling lay within 20% of the value that follows from measurements in five (listed by Devreese, arXiv:cond-mat/0004497) and was half of it in CuCl (whose measured phonon we took from memory), and holes, edges of d or f bands and compounds of Pb, Bi or Po weren't tested."}, "notes": ["Spin–orbit coupling is left out. Where an edge is made of the levels of Te, other than s levels, it can change that carrier's mass severalfold, and the other values change with the mass.", "Masses are in electron masses, at the polar phonons' energy from each band edge, and α is the Fröhlich coupling. The model leaves out short-range forces, which can trap a carrier whatever its α.", "The remaining notes are on the crystal's structure and ground state.", "r²SCAN+rVV10 puts Cu's and Ag's filled d levels too high, so such a compound's gap is typically 0.6 to 1.1 eV too narrow, and can close."], "caution": "Some of these results are doubtful; see the notes after them.", "values": {"electron_frohlich_coupling": null, "electron_polaron_binding_meV": null, "electron_polaron_mass_m_e": null, "hole_frohlich_coupling": 0.353, "hole_polaron_binding_meV": 3.9, "hole_polaron_mass_m_e": 0.56, "mean_longitudinal_polar_phonon_meV": 11}, "structure": {"cell": {"a": 6.316}, "sites": [["Ag", "3c", 0, 0.5, 0.5], ["V", "1b", 0.5, 0.5, 0.5], ["Te", "4e", 0.2602, 0.2602, 0.2602]], "relaxed_in": "r²SCAN+rVV10", "starting_structure": "a calculated one, made by putting other elements into a structure from the Materials Project or the Crystallography Open Database and relaxing it with the learned potential PET-OMat"}, "ground_state": {"method": "r²SCAN+rVV10", "program": "dft", "energy_above_hull_meV_per_atom": 105, "magnetic_order": "none"}, "notes_on_the_results": {"notes": ["ε∞ is 8.23 and ε₀ is 9.27, and 1/ε∞ − 1/ε₀, as a mean over directions, is 0.0136. The longitudinal polar modes that screen most lie between 9 and 20 meV.", "Electrons, at Γ: the conductivity mass is 3.2, and α uses ⟨√m⟩² = 3.3, over 2 bands. Summed over the polar modes, α is 0.88, and with a mean phonon of 11 meV the length √(ħ/2mω) is 10.2 Å. The polaron is bound by 9.8 meV, and its mass is 3.8. None of these numbers for the electrons counts as a value, since in r²SCAN+rVV10 another valley at X, or a flat stretch of the band, lies within 0.05 eV of their edge, and the model leaves that out.", "Holes, at R: the conductivity mass is 0.53, and α uses ⟨√m⟩² = 0.53, over 3 bands. Summed over the polar modes, α is 0.35, and with a mean phonon of 11 meV the length √(ħ/2mω) is 25.5 Å. The polaron is bound by 3.9 meV, and its mass is 0.56. By direction and band, the masses run from about 0.31 to 2.1 or more, so one mass stands for them only roughly.", "With so narrow a calculated gap, ε∞ and a light band's mass can be far off, and the polarons' values with them."]}, "run_times": {"this_property": ["r²SCAN+rVV10 finite-difference Γ-point phonons with their ground state (8 atoms, 5×5×5 k-mesh): 24 s on 16 vCPUs (AMD EPYC).", "r²SCAN DFPT permittivity and Born charges with their ground state (8 atoms, 5×5×5 k-mesh, further k-points of its own for the field's response): 22 s on 16 vCPUs (AMD EPYC).", "r²SCAN+rVV10 single point with band energies, 4 runs (8 atoms, 5×5×5 k-mesh): from 9 s (bands at 4 k-points) to 30 s (bands at 49 k-points) on 4 vCPUs (AMD EPYC), summing to 79 s.", "Together these used 18 vCPU-minutes."]}}